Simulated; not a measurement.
{"formula": "AgAlGe2O6", "space_group": "C2/c", "property": "point defect", "of": {"defect": "Mg on Al's site"}, "method": {"name": "r²SCAN supercell at one k-point, searched from several starting structures in PBEsol, corrected for its size, and set against HSE06's band edges", "program": "VASP 6.6.1, with our DFT code for the band edges and the permittivity, and pydefect 0.10.1 for the correction", "known_error": "Twenty-four acceptors' levels were 0.26 eV from measured ones on average, and mostly too deep, and localised holes were up to 0.8 eV too deep; formation energies were 0.5 eV off for Schottky and Frenkel pairs, nearly all in halides, and a like calculation of neutral oxygen vacancies was 0.8 eV off."}, "notes": ["Charges from +1 to −1 were calculated, in a supercell of 80 atoms whose images lie 10.2 Å apart. There, at one mean-value k-point, away from Γ, VASP relaxed eight defect structures with PBEsol, and then, with r²SCAN, the best at each charge that the defect held. A relaxation stops, often at its first step in the second functional, once it is predicted to gain under 4 meV more in the first or 8 meV in the second, and that gain is counted. One that runs out of steps may have up to 50 meV left. The size correction (after Kumagai and Oba) uses a static permittivity of 6.1 to 8.9 by axis.", "The remaining notes are on the crystal's structure and ground state.", "r²SCAN puts Cu's and Ag's filled d levels too high, so such a compound's gap is typically 0.8 to 1.5 eV too narrow, and can close."], "caution": "Some of these results are doubtful; see the notes after them.", "values": {"host_band_gap_eV": 3.24, "stable_charges": [0, -1], "further_charges_may_be_stable": true, "transition_levels": [{"charges": "0/-1", "above_valence_band_eV": 1.51, "below_conduction_band_eV": 1.73, "kind": "hole localised at the defect"}], "formation_energy_with_fermi_level_at_valence_band_top_eV": {"0": 0.82, "-1": 2.33}, "formation_energy_with_fermi_level_in_mid_gap_eV": 0.71, "growth_for_these_energies": {"chemical_potentials_from_elements_at_0_K_eV": {"Mg": -5.48, "Al": -7.09}, "in_equilibrium_with": ["the phases into which the crystal would decompose, in its place", "elemental Ag", "solid GeO₂ from the Materials Project", "solid AgAlO₂ from the Materials Project", "solid Al₂GeO₅ (structure by analogy)", "solid MgGeO₃ from the Materials Project"]}, "unpaired_electrons": {"0": 1, "-1": 0}, "capture_of_a_carrier": {"charge_before": 0, "captures": "electron", "zero_phonon_line_eV": 1.73, "relaxation_energy_eV": 0.87, "mean_phonon_energy_meV": 63, "huang_rhys_factor": 13.8, "classical_barrier_to_nonradiative_capture_eV": 0.21, "emission_peak_if_radiative_eV": 0.86, "emission_width_at_300_K_eV": 0.6}}, "structure": {"cell": {"a": 9.997, "b": 10.932, "c": 5.432, "beta": 112.04}, "sites": [["Ag", "4e", 0, 0.0978, 0.25], ["Al", "4e", 0, 0.7855, 0.25], ["Ge", "8f", 0.1907, 0.417, 0.1875], ["O", "8f", 0.0928, 0.2894, 0.045], ["O", "8f", 0.1233, 0.1125, 0.6932], ["O", "8f", 0.1537, 0.4577, 0.4688]], "relaxed_in": "r²SCAN", "starting_structure": "a calculated one from the Alexandria database"}, "ground_state": {"method": "r²SCAN", "program": "our DFT code", "energy_above_hull_meV_per_atom": 75, "magnetic_order": "none"}, "notes_on_the_results": {"notes": ["Aligned by the mean electrostatic potential, HSE06's valence-band top lies 0.90 eV below r²SCAN's, and its conduction-band bottom 0.40 eV above r²SCAN's, whose gap is 1.94 eV with the supercell's settings. Unless it is said below, a deep level stays put while those edges move, so its depth changes by that edge's shift.", "At the level (0/−1) the hole is localised on a single Ag (one with 4 O neighbours). Its energy is taken from the orbital that it empties, in the distorted cell with that orbital filled, since r²SCAN would spread it out, and moves with the valence-band top from r²SCAN to HSE06. It isn't known whether the defect can turn positive, since no starting structure put a second hole into the first one's distortion.", "At a charge of −1, it has 4 O at 1.88 to 1.94 Å, where Al had 4 O at 1.73 to 1.77 Å. At a charge of 0 the defect has the localised hole. 71% of its orbital is on one Ag, with 8% on one O nearby. The Ag's 4 bonds to O, of 2.22 to 2.62 Å, shorten by between 0.07 and 0.15 Å. Farther out, two O at 2.76 to 5.35 Å move most, by 0.20 to 0.26 Å inwards.", "By these energies the crystal can't form from O₂ at 1000 K and 1 bar (−1.10 eV for O), so, of the growths that its competing phases allow, the one that needs the least of that gas is taken, whether or not it is the best. These energies put the crystal 75 meV per atom above its competing phases of other formulas, so it is taken as level with them, which narrows the chemical potentials' range or fixes them.", "At a charge of 0 the defect can capture an electron from the conduction-band bottom, which frees 1.73 eV. The atoms then move, by 3.1 amu^½ Å in mass-weighted distance, and give 0.87 eV to phonons, so the emission peaks at 0.86 eV. Of that relaxation, 0.31 eV is the correction for the cell's size, mostly for the ions' polarisation beyond it. The motion and its forces are only those within the cell. By the forces that set off that motion, the phonons' mean energy is 63 meV, and so the Huang–Rhys factor is 14. That makes the band 0.55 eV wide at half its height in the cold, and 0.60 eV at 300 K. The two states' parabolas cross 0.21 eV up, which is the classical barrier to capture without light. Any error in HSE06's gap passes into these energies. Stiff modes rule the phonons' mean energy, so the Huang–Rhys factor is a lower bound. In our tests in GaN, this method's emission peaks were 0.15 to 0.9 eV too low.", "By this method a hole also traps itself in the perfect crystal, by 0.72 eV, so no more than the rest of its depth binds it to the defect.", "With the Fermi level less than 0.91 eV below the conduction-band bottom its energy is below zero, so it would form until it had pushed the Fermi level back. No growth is in equilibrium with so unstable a crystal. Its own atoms' chemical potentials are on average 0.07 eV higher than those that are used, and one element's may be many times that, which would shift the formation energies, but not the levels.", "Only the nearest neighbours are listed, so longer bonds may be left out. HSE06 often makes so wide a gap too narrow, by a few tenths of an eV or, in the widest, by over 2 eV, so levels may lie further from one edge or both than is given, and one just inside the true gap may be missed. The edges' error also passes into the formation energies of charged states, and of those with a shallow or localised carrier."]}, "run_times": {"this_property": ["Our DFT code, r²SCAN single point (20 atoms, 36 k-points): 11 s on 4 vCPUs (AMD EPYC).", "Our DFT code, HSE06 single point with band energies (20 atoms, 36 k-points, bands at 1 k-point): 84 s on 16 vCPUs (AMD EPYC).", "Our DFT code, r²SCAN single point with band energies (20 atoms, 75 k-points, bands at 4 k-points): 15 s on 4 vCPUs (AMD EPYC).", "Our DFT code, r²SCAN DFPT Γ-point phonons, permittivity and Born charges with their ground state (20 atoms, 60 k-points, further k-points of its own for the field's response): 91 s on 16 vCPUs (AMD EPYC).", "pydefect, finite-size charge corrections, 13 runs: 2 to 3 s each on 4 vCPUs (AMD EPYC), summing to 30 s.", "Its runs, timed or not, include those on the perfect crystal, and any on an element, but not those behind its hull of competing phases."]}}